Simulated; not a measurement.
{"formula": "YMg2Sn", "space_group": "P4/mmm", "property": "Mössbauer parameters", "of": {"nucleus": "119Sn"}, "method": {"name": "r²SCAN", "program": "dft", "known_error": "In our tests its isomer shifts missed 27 measured ones by 0.12 mm/s on average, and its splittings were typically a quarter off, and too large for tin(II)."}, "notes": ["The parameters are for atoms at rest. Velocities are for the γ ray of 23.87 keV. The splitting has the sign of eQVzz, for the excited level's tabulated quadrupole moment Q of −132 mb (Stone, IAEA, INDC(NDS)-0833, 2021).", "The isomer shift is against CaSnO₃ or SnO₂, from the density at the nucleus by a straight line that is fitted to the measured shifts of 27 sites. How well it ranks similar crystals hasn't been tested.", "Spin–orbit coupling is left out, which can move the gradients at and beside Sn. In our tests it moved some heavy elements' by next to nothing, and Bi's in Bi₂Se₃ by over half."], "values": {"sites": {"Sn": {"isomer_shift_mm_per_s": 1.81, "quadrupole_splitting_mm_per_s": -1.36, "Vzz_1e21_V_per_m2": 16.4, "asymmetry": 0, "Vzz_axis": "along c"}}}, "structure": {"cell": {"a": 4.5, "c": 4.724}, "sites": [["Y", "1a", 0, 0, 0], ["Mg", "2e", 0, 0.5, 0.5], ["Sn", "1c", 0.5, 0.5, 0]], "relaxed_in": "r²SCAN", "starting_structure": "a calculated one from the Alexandria database"}, "ground_state": {"method": "r²SCAN", "program": "dft", "energy_above_hull_meV_per_atom": 44, "magnetic_order": "none"}, "notes_on_the_results": {"notes": ["By Löwdin's projections, Sn's valence shell holds 1.52 s and 3.70 p electrons, of which the p orbital along the axis of Vzz holds 1.20 electrons, and the two across it 1.25 each on average. These counts move charge from anions to cations, so they compare only between sites with like neighbours, and to about 0.03 electron. In our tests an imbalance of under 0.2 electron followed the gradient poorly. In a few test crystals an s electron was worth about +3.6 mm/s of shift, and a p electron −0.4."]}, "run_times": {"this_property": ["r²SCAN single point with electric field gradients (4 atoms, 10,368 k-points): 7 s on 16 vCPUs (AMD EPYC).", "r²SCAN single point with electric field gradients (4 atoms, 3,888 k-points): 21 s on 4 vCPUs (AMD EPYC).", "r²SCAN single point (4 atoms, 2,178 k-points): 14 s on 4 vCPUs (AMD EPYC).", "Together these used 4.2 vCPU-minutes."]}}